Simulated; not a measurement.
{"formula": "Ba2CaMg3F12", "space_group": "R-3m", "property": "electric field gradients and quadrupole couplings", "method": {"name": "r²SCAN", "program": "dft", "known_error": "In our tests on 74 crystals, 83 quadrupole couplings of various elements lay typically 10% from the measured ones, and within 25% four times in five, though small ones can be far off."}, "notes": ["The gradients are for atoms at rest. Vzz is the tensor's principal value of largest size. A coupling is the size of eQVzz/h, for the isotope's tabulated quadrupole moment Q (Stone, IAEA, INDC(NDS)-0833, 2021). A site's number counts its element's sites in the structure's order.", "The remaining notes are on the crystal's structure and ground state.", "The gap of a halide in r²SCAN is typically 25 to 35% too narrow, by our tests."], "values": {"sites": {"Ba": {"Vzz_1e21_V_per_m2": -1.53, "asymmetry": 0.0, "isotope": "137Ba", "quadrupole_coupling_size_MHz": 8.73, "highest_NQR_line_MHz": 4.37}, "Ca": {"Vzz_1e21_V_per_m2": 4.31, "asymmetry": 0.0, "isotope": "43Ca", "quadrupole_coupling_size_MHz": 4.25, "highest_NQR_line_MHz": 0.912}, "Mg": {"Vzz_1e21_V_per_m2": 1.21, "asymmetry": 0.4, "Vzz_axis": "at 69° to its shortest bond (to F)", "isotope": "25Mg", "quadrupole_coupling_size_MHz": 5.82, "highest_NQR_line_MHz": 1.7}, "F1": {"Vzz_1e21_V_per_m2": -1.56, "asymmetry": 0.13}, "F2": {"Vzz_1e21_V_per_m2": -2.26, "asymmetry": 0.45}}}, "structure": {"cell": {"a": 7.183, "c": 16.701}, "sites": [["Ba", "6c", 0, 0, 0.3885], ["Ca", "3a", 0, 0, 0], ["Mg", "9d", 0.5, 0, 0.5], ["F", "18h", 0.1334, 0.8666, 0.1444], ["F", "18h", 0.1486, 0.8514, 0.7146]], "relaxed_in": "r²SCAN", "starting_structure": "a calculated one from the Alexandria database"}, "ground_state": {"method": "r²SCAN", "program": "dft", "energy_above_hull_meV_per_atom": 88, "magnetic_order": "none"}, "run_times": {"this_property": ["r²SCAN single point with electric field gradients (18 atoms, 196 k-points): 14 s on 4 vCPUs (AMD EPYC)."]}}